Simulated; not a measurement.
{"formula": "La6SnGe", "space_group": "P4/mmm", "property": "relaxed structure and formation energy", "method": {"name": "r²SCAN", "program": "dft", "known_error": "On alloys and other crystals with few anions or none in our tests, it missed measured formation enthalpies by 0.05 eV per atom and volumes by 1.5% on average. Its competing phases and elements may have used any of our builds. Put on one zero, their energies agreed within 0.13 meV per atom in nine of ten, but about one magnetic run in fifty ended in another state."}, "notes": ["A learned potential took the relaxation's first steps, and DFT finished it. No distortion of lower symmetry was looked for, except any that an order of spins or orbitals brings, so the crystal may be unstable against one.", "The values with spin–orbit coupling rest on a further run, with no atom moved and the spins started along c. All the others leave it out.", "The hull is built from a list of measured and predicted phases of these elements, in the same method. Most of those were relaxed by a learned potential and then loosely by DFT, which in a few left the potential's cell as it was.", "The states at the Fermi level are averaged over about 0.1 eV.", "A label such as La1 counts that element's sites, in the structure's order.", "The formation energy is relative to double hcp La, grey Sn and diamond Ge.", "Our list of phases has no other structure of this formula, so none was compared.", "r²SCAN puts grey tin, the reference for Sn, about 0.1 eV per atom too far below white tin, the metal (against the real difference in Mehl et al., arXiv:2010.07168). So a metal's formation energy can be about 0.1 eV too high for each Sn atom, as our fit to measured intermetallics also finds, with a wide scatter. That changes its energy above the hull only where elemental Sn is a competing phase."], "caution": "Some of these results are doubtful; see the notes after them.", "values": {"formation_energy_eV_per_atom": -0.498, "energy_above_hull_meV_per_atom": 82, "cohesive_energy_eV_per_atom": 4.34, "band_gap_eV": 0.0, "states_at_fermi_level_per_eV_per_atom": 1.34, "unenhanced_sommerfeld_coefficient_mJ_per_K2_per_mol_of_atoms": 3.15, "density_g_per_cm3": 6.94, "volume_Å3_per_atom": 30.63, "magnetic_order": "ferromagnetic", "kind_of_order_is_decided_in_this_method": false, "net_moment_μB_per_formula_unit": 0.47, "formation_energy_with_spin_orbit_eV_per_atom": -0.496, "band_gap_with_spin_orbit_eV": 0.0, "dimensions_of_bonding": 3, "is_polar": false, "nearest_neighbours_Å": {"La–Ge": 3.45, "La–La": 3.45, "La–Sn": 3.51}, "neighbours": {"La1": "4 Sn at 3.51 Å and 8 La at 3.58 Å", "La2": "8 La at 3.45 Å and 4 Ge at 3.51 Å [cuboctahedron]", "La3": "8 La (2 at 3.45, 4 at 3.51 and 2 at 3.58 Å), 2 Ge at 3.45 Å and 2 Sn at 3.58 Å [cuboctahedron]", "Sn": "12 La (4 at 3.51 and 8 at 3.58 Å) [cuboctahedron]", "Ge": "12 La (8 at 3.45 and 4 at 3.51 Å) [cuboctahedron]"}, "lowest_mixture_of_other_formulas": [{"formula": "La6Sn2Ge", "space_group": "P-62m", "share_of_atoms": 0.562, "formation_energy_eV_per_atom": -0.774, "structure_is_from": "Alexandria"}, {"formula": "La", "share_of_atoms": 0.229}, {"formula": "La7Ge3", "space_group": "P6_3mc", "share_of_atoms": 0.208, "formation_energy_eV_per_atom": -0.696, "structure_is_from": "Alexandria"}], "energy_above_that_mixture_meV_per_atom": 82}, "structure": {"cell": {"a": 4.964, "c": 9.946}, "sites": [["La", "1a", 0, 0, 0], ["La", "1b", 0, 0, 0.5], ["La", "4i", 0, 0.5, 0.2592], ["Sn", "1c", 0.5, 0.5, 0], ["Ge", "1d", 0.5, 0.5, 0.5]], "relaxed_in": "r²SCAN", "before_relaxation": {"source": "a calculated one from the Alexandria database", "space_group": "P4/mmm", "cell": {"a": 4.971, "c": 9.913}, "sites": [["La", "1a", 0, 0, 0], ["La", "1b", 0, 0, 0.5], ["La", "4i", 0, 0.5, 0.2586], ["Sn", "1c", 0.5, 0.5, 0], ["Ge", "1d", 0.5, 0.5, 0.5]]}}, "notes_on_the_results": {"notes": ["The magnetic order is undecided, since the lowest states are too close to rank with confidence. DFT often gives a metal weak moments that the real one lacks, so this one's may not be real.", "Its states at the Fermi level have no value with spin–orbit coupling, since the ground state and the further runs with it and without it don't all have the same net moment, which may or may not be the coupling's doing."]}, "run_times": {"relaxation_and_ground_state": ["The learned potential PET-MAD, first guess at the structure, which DFT may not use (8 atoms): 10 s on 4 vCPUs (AMD EPYC).", "r²SCAN single point, 15 runs: from 8 s (8 atoms, 128 k-points, light settings) to 66 s (8 atoms, 384 k-points, spin-polarised) on 4 vCPUs (AMD EPYC), summing to 8.0 min.", "r²SCAN single point (16 atoms, 64 k-points, spin-polarised, light settings): 15 s on 16 vCPUs (AMD EPYC).", "r²SCAN relaxation, 2 runs (8 atoms, 192 k-points, spin-polarised, 5 steps): 20 to 29 s each on 16 vCPUs (AMD EPYC).", "r²SCAN single point with band energies (8 atoms, 384 k-points, bands at 121 k-points, spin-polarised): 32 s on 16 vCPUs (AMD EPYC).", "r²SCAN single point with density of states (8 atoms, 64 k-points, 512-point k-mesh for the density of states, spin-polarised): 38 s on 4 vCPUs (AMD EPYC).", "r²SCAN+SOC single point with density of states (8 atoms, 64 k-points, 512-point k-mesh for the density of states): 42 s on 16 vCPUs (AMD EPYC).", "Together these used 72 vCPU-minutes."]}}